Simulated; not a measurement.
{"formula": "KCoO2", "space_group": "P4/nmm", "property": "altermagnetism and spin splitting", "method": {"name": "r²SCAN+U (U = 2.3 eV on Co)", "program": "dft", "known_error": "Its classing of a given order agreed with a second analysis for all 137 antiferromagnets in our tests, so it is as sure as the calculated order and structure."}, "notes": ["These values belong to the calculated collinear order, which may well not be the real one, and another order would have others.", "In the calculated order, spins are opposed in half of the Co–Co pairs at 3.05 Å and in all at 3.80 Å. The real crystal's pattern can be another.", "The remaining notes are on the crystal's structure and ground state.", "In our tests on oxides, the gap in r²SCAN with a U missed measured ones by 0.5 eV on average, and was about as often too wide as too narrow.", "r²SCAN+U can choose the wrong magnetic order, or give one to a crystal that really has none."], "caution": "The crystal's structure or ground state is in some doubt; see the notes after the results.", "values": {"is_altermagnet": false, "largest_spin_moment_within_a_sphere_μB": 2.68}, "structure": {"origin_choice": 2, "cell": {"a": 3.796, "c": 7.925}, "sites": [["K", "2c", 0.25, 0.25, 0.3436], ["Co", "2c", 0.25, 0.25, 0.9087], ["O", "2a", 0.75, 0.25, 0], ["O", "2c", 0.25, 0.25, 0.6899]], "relaxed_in": "r²SCAN+U (U = 2.3 eV on Co)", "starting_structure": "a measured one from the Crystallography Open Database"}, "ground_state": {"method": "r²SCAN+U", "program": "dft", "energy_above_hull_meV_per_atom": 0, "magnetic_order": "antiferromagnetic", "kind_of_order_is_decided_in_this_method": false}, "notes_on_the_results": {"notes": ["It isn't an altermagnet, since a translation takes one spin's atoms to the other's, which makes the two spins' bands the same at every k-point. None of the orders that were searched is one.", "The remaining notes are on the crystal's structure and ground state.", "An atom of Co has a shortest bond of 1.73 Å, against 1.91 in the starting structure.", "The magnetic order is undecided, since the states that were compared may fill their orbitals differently."]}}